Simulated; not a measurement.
{"title": "F₂ breaking the Ge–Ge chain bond of (*Ge)(*GeH)₂GeH, on Ge(110), with one H on each top Ge atom", "sort": "cleavage of a chain bond", "process": "chemical etching, by neutral molecules or atoms in a vacuum, with no ions, light or solvent", "equation": "(*Ge)(*GeH)₂GeH + F₂(g) → (*Ge)(*GeH)GeHF + *GeHF", "notation": "A star marks an atom that is bound to the rest of the solid, a dot a dangling bond, and (g) one molecule or atom in the gas.", "surface": "Ge(110), with one H on each top Ge atom.", "molecules": ["F₂, fluorine"], "series": [{"series": "A molecule breaks one of a surface atom's bonds (the proton's relay: none; the surface: Ge(110), with one H on each top Ge atom; the site: 1; the bond: to *GeH (a chain bond); the atom's end groups: H; the atom's bonds to the solid: 3)", "what_changes": "the etchant", "here": "F₂"}, {"series": "A molecule breaks one of a surface atom's bonds (the etchant: F₂; the proton's relay: none; the surface: Ge(110), with one H on each top Ge atom; the site: 1; the atom's end groups: H; the atom's bonds to the solid: 3; the kind of bond: one to the solid)", "what_changes": "the bond", "here": "to *GeH (a chain bond)"}, {"series": "A molecule breaks one of a surface atom's bonds (the etchant: F₂; the proton's relay: none; the surface: Ge(110), with one H on each top Ge atom; the site: 1; the bond: to *GeH (a chain bond); the atom's bonds to the solid: 3)", "what_changes": "the atom's end groups", "here": "H"}, {"series": "A molecule breaks one of a surface atom's bonds (the etchant: F₂; the proton's relay: none; the atom's end groups: H; the atom's bonds to the solid: 3; the kind of bond: one to the solid)", "what_changes": "the surface and its site, and where an atom has unlike bonds the one that breaks", "here": "Ge(110), with one H on each top Ge atom; site 1; (*Ge)(*GeH)₂GeH; bond to *GeH (a chain bond)"}], "method": {"slab": "The slab was cut from the bulk crystal, with 5 atomic layers and an H-capped back. The lowest layer and its H are held. For this record DFT relaxed all but the 24 held atoms of the slab's 84 (Ge₆₀H₂₄), in a periodic cell of 12.00 by 11.31 Å at 90° (1.36 nm²) that is 27.5 Å high. The cell's sides and the held atoms' places were set beforehand, with our DFT code, another plane-wave PAW code.", "dft": "Plane-wave PAW DFT in VASP 6.6.1, with a cutoff of 500 eV, a 2×2 mesh of k-points shifted from Γ by 0.5 and 0.5 of a step, Gaussian smearing of 0.01 eV and a dipole correction. Each gas is one molecule in a box, at the same cutoff. The PAW datasets are VASP's F_GW_new, Ge_GW, Ge_d and H_GW, whose projectors are applied in real space on slabs. Of an element's two, the one with the d shell as valence is for its atoms in the bonds that the search named, those that leave, those bound to N, O or F before the step, and a gas's. Structures were converged on r²SCAN+rVV10's own forces, to 0.03 eV/Å unless a doubt says otherwise, by our optimiser, in which a learned potential only chooses the next point. Each energy is then a single point from a fresh start, with its total moment held at a whole number. Where a closed shell on a slab had orbitals that polarise easily, or a narrow gap, a start with opposed moments was tried too, and a triplet if that won, if the gap was narrow or, in r²SCAN+rVV10, if one atom had filled and empty levels close together. A molecule with a small gap was tried at other total moments. Other methods began from r²SCAN+rVV10's moments, and on a slab kept an open shell's total. The lowest state is given, and that search can miss a lower one. The values in HSE06-D3(BJ), rev-vdW-DF2 and RPBE are such single points on r²SCAN+rVV10's structures, and not those methods' own minima or saddles. RPBE has no dispersion term, so can put a state that dispersion binds, as it does a large adsorbed molecule, far too high. Short launches in RPBE start each run, seed its spins, and print the charges of r²SCAN+rVV10's orbitals, which they then hold still. Their energies and forces, of which VASP can warn, aren't used. HSE06's exact exchange is on VASP's coarser grid (PRECFOCK = Fast), which by an estimate puts about 1% of such cases off by 0.02 to 0.05 eV, or over 10% of a small value.", "search": "Paths were searched with the potential PET-MAD (PET-MAD-S 1.6, learned from r²SCAN without spin), with D3(BJ) added. From 2 choices of reacting atoms it relaxed 80 poses with the bonds half made, tried to climb from 16 of them to saddles, and drove the bonds from 26 other starts, and found 2 paths, repeats included. The lowest paths, if any, were then tried in DFT. A lower path, or another reaction altogether, may exist. Any barrier between the gas and the path's start wasn't searched for in DFT. Beside those counts, a second search from 36 new starts, with another learned potential, offered DFT no further path. Paths that begin after some other reaction were refused. That was so for 18 of the first search's tries, so another reaction may come first. The lowest product was also sought by a second search, from new starts. Products with no other broken bond were also sought from every side of the bond. The searches for paths gave DFT none of this step. In a further try DFT led the etchant to the bond along 1 open line, which PET-MAD had helped to choose. On a line, one of the etchant's atoms was held near points 0.2 Å apart while the rest relaxed roughly, and was then let go. Saddles were sought freely from the humps of any line that ended as asked. Of 1 start, 1 gave the step's new bonds with no other change, and none took the etchant to another atom or bond. The path that is given came from that try.", "clusters": "A value “on a cluster” is the slab's in HSE06-D3(BJ), plus the named method's less HSE06-D3(BJ)'s on H14F2Ge6, which is cut from each structure around the reacting atoms, with H on its 10 cut bonds. A gas is its own cluster. Those runs are PySCF's, all-electron and scalar-relativistic (X2C), with density fitting and no counterpoise correction. The functionals are in x2c-TZVPPall with added diffuse functions, and the VV10 and rVV10 terms are evaluated on densities that were converged without them. Whatever the cluster leaves out, such as most of a molecule's binding by dispersion, stays the hybrid's. As a test of the cut, the change from r²SCAN+rVV10 to HSE06-D3(BJ) in the reaction energy differs by 0.02 eV between cluster and slab, or 0% of that value. In six steps of deposition, ωB97M-V's values on a cluster lay a mean 0.07 eV (6%) from its values on the whole slab in our DFT code, mostly binding more, and 0.19 eV (25%) for one adsorption.", "zero_point_terms": "They are harmonic, from the vibrations of 12 atoms at and around the reacting bonds, with all the others held. DFT's are from central differences of 0.03 Å, which soften the turning of an X–H, so that a free H₂'s or HF's reads up to about 200i cm⁻¹. "}, "known_errors": ["Where 17 saddles from the same search were set against experiments, mostly for small molecules on silicon and metals, r²SCAN+rVV10's energy from the gas was off by 0.38 eV on average (70% of their mean size), and too low in 16. Against seven measured activation energies of eliminations from silanes, halodisilanes and germanes in the gas, r²SCAN+rVV10 with zero-point terms was off by 0.18 eV on average (8%), and missed our mark on the changes between like reactions (0.28 eV off, or about 100% of their mean size). On those molecules ωB97M-V (7%) and CCSD(T) (5%) met our marks. The highest step of one atom's removal didn't predict the measured activation energies of eight whole etches of Si and SiO₂, and missed our mark. Three of those, all by halogens or their atoms, had a stage for which no path to a stable product was found, and the other five were off by 0.8 eV on average (about 80%). These checks, and any counts of repeated searches, are from calculations in our DFT code, another code. The quickest 26 of 28 steps that were searched afresh in both codes had the same sort of outcome, though in one a search found only a part of the path. Their r²SCAN+rVV10 barriers and other energies differed by a mean 0.018 eV (under 2%), and by at most 0.05 eV but for two reaction energies (0.13 and 0.28 eV), whose searches probably found different products. The other 2 weren't compared.", "In a random 44 steps with a whole barrier, a harder search from another seed moved that by a mean 0.04 eV (3%), and lowered no highest saddle by over 0.05 eV, but in two it found only a barrier 0.3 or 0.5 eV (5 or 48%) higher. Of eight with a partial or stray path, it lowered one by 1.05 eV (75% of those barriers' mean). Of 11 with no barrier, it gave a saddle in one. ", "Energies are electronic ones, extrapolated to no smearing, with no zero-point, thermal or entropy terms and no spin–orbit coupling. They hold for this slab and coverage, and the slab's size wasn't varied for this case."], "doubts": ["In this step both of the molecule's halves form new bonds. A step in which one atom is taken and the rest escapes as a radical wasn't searched, and may be easier."], "reacting_bonds": {"mechanism_searched": "The reacting Ge atom gains F, and the Ge atom from which it parts gains F.", "site_and_mechanism": "directly", "bonds_to_form": ["Ge49–F85", "Ge57–F86"], "bonds_to_break": ["F85–F86", "Ge49–Ge57"]}, "outcome": "No barrier was found along this path. DFT followed it to the reacted state. It starts 0.14 eV below the reactants apart, with the gas's nearest atom 2.8 Å from one of the surface's. The etchant was led in along one line, and was let go 2.1 Å from the atom at which it was aimed. From any point to a later one the energy rose by no more than 0.01 eV. A free etchant may well be drawn to another atom first. Only one of the molecule's atoms was led. The molecule's second half reaches its atom only as the structure relaxes, on a stretch where no other spin state was tried. It may well land elsewhere, or escape.", "values": [{"quantity": "barrier from the path's start to its end", "definition": "No saddle was found, in r²SCAN+rVV10. The other methods didn't test that.", "eV": {"r²SCAN+rVV10": 0.0}}, {"quantity": "reaction energy", "definition": "The energy of the path's end less that of the reactants apart. It's negative where the step releases energy. The product is the minimum in which this path ends, and may not be the lowest.", "eV": {"r²SCAN+rVV10": -5.5, "HSE06-D3(BJ)": -5.28, "rev-vdW-DF2": -5.22, "RPBE": -4.61, "ωB97M-V on a cluster": -5.55}, "agreement": "The slab's 3 methods with dispersion agree on the sign, and span 0.28 eV, or 5% of r²SCAN+rVV10's value. RPBE, without dispersion, has the same sign as r²SCAN+rVV10.", "zero_point_term_to_add_eV": {"r²SCAN+rVV10": 0.06}}], "notes": ["A separate search over sites and conformers found no product of this equation alone that lies more than 0.05 eV below this path's."], "states": {"about": "All of these are r²SCAN+rVV10's, unless a key names another method. An atom's number is its place in the cell, and a bonded neighbour is any atom within about 1.3 times the sum of the covalent radii, which at a saddle can be a mere contact. Energies count from the surface before the step, with any arriving gas far away. Stiff vibrations are the harmonic ones above 1300 cm⁻¹, of the atoms around the reacting bonds alone. A slab's gap and edges are those of the whole thin slab at its k-points, surface states and underside included, so they aren't the material's own. Those points omit Γ, so they can overstate even the slab's gap, and serve only to compare states. Where a molecule has no bound empty level, its LUMO is a state of its box. The dipole is the whole cell's, and is positive where its positive end is on top. Bader's charges are left out where their basins were doubtful, and on a slab with covalent bonds between like atoms, where their signs can mislead. Hirshfeld's are on another scale, and are usually several times smaller. ", "in_order": [{"state": "the surface before the step", "is": "a minimum", "lengths_Å": {"Ge49–Ge57": 2.43}, "stiff_vibrations_per_cm": [2039, 2040, 2044, 2064], "bonded_neighbours_Å": {"Ge49": "H73 1.54, Ge55 2.43, Ge57 2.43, Ge45 2.44", "Ge57": "H81 1.54, Ge49 2.43, Ge51 2.43, Ge40 2.44"}, "hirshfeld_charges_e": {"Ge49": 0.06, "Ge57": 0.06}, "gap_eV": {"r²SCAN+rVV10": 2.13, "HSE06-D3(BJ)": 2.47}, "band_edges_from_the_vacuum_eV": {"r²SCAN+rVV10": {"highest_filled": -4.97, "lowest_empty": -2.84}, "HSE06-D3(BJ)": {"highest_filled": -5.14, "lowest_empty": -2.67}}, "dipole_e_Å": -0.01}, {"state": "the arriving gas", "is": "a molecule of F₂", "lengths_Å": {"F85–F86": 1.4}, "bonded_neighbours_Å": {"F85": "F86 1.40", "F86": "F85 1.40"}, "hirshfeld_charges_e": {"F85": 0.0, "F86": 0.0}, "homo_lumo_gap_eV": {"r²SCAN+rVV10": 4.66, "HSE06-D3(BJ)": 7.13}}, {"state": "the path's start", "is": "no minimum, but the outer end of the line along which the etchant was led", "energy_eV": -0.14, "lengths_Å": {"Ge49–F85": 4.99, "Ge57–F86": 3.54, "F85–F86": 1.47, "Ge49–Ge57": 2.43}}, {"state": "the path's end", "is": "a minimum", "energy_eV": -5.5, "lengths_Å": {"Ge49–F85": 1.78, "Ge57–F86": 1.78, "F85–F86": 2.56, "Ge49–Ge57": 3.75}, "stiff_vibrations_per_cm": [2072, 2075, 2077, 2100], "bonded_neighbours_Å": {"Ge49": "H73 1.54, F85 1.78, Ge45 2.42, Ge55 2.44", "Ge57": "H81 1.54, F86 1.78, Ge40 2.43, Ge51 2.44", "F85": "Ge49 1.78", "F86": "Ge57 1.78"}, "hirshfeld_charges_e": {"Ge49": 0.23, "Ge57": 0.23, "F85": -0.23, "F86": -0.23}, "gap_eV": {"r²SCAN+rVV10": 2.1, "HSE06-D3(BJ)": 2.45}, "dipole_e_Å": -0.18}]}, "structures": {"about": "Positions in Å of the reacting groups and the atoms that hold them, with the vacuum along +z. The minima and saddles are r²SCAN+rVV10's. The slab is periodic in its plane, so two bonded atoms may be printed a cell apart.", "the path's start": "Ge40 8.00 4.24 13.22; Ge45 6.00 0.00 13.24; Ge49 6.00 1.42 15.23; Ge51 10.00 1.42 15.23; Ge55 4.01 2.81 15.22; Ge57 8.00 2.81 15.20; H73 6.01 0.51 16.47; H81 8.00 3.73 16.44; F85 7.20 1.93 20.05; F86 7.22 2.22 18.60", "the path's end": "Ge40 8.04 4.31 13.19; Ge45 5.96 -0.08 13.18; Ge49 5.57 0.92 15.36; Ge51 9.97 1.42 15.27; Ge55 4.04 2.81 15.26; Ge57 8.45 3.32 15.37; H73 4.82 -0.11 16.23; H81 9.18 4.36 16.23; F85 7.15 0.83 16.16; F86 6.87 3.37 16.19"}, "run_times": ["search for the step's paths with the learned potential PET-MAD and D3(BJ), 2 runs (86 atoms): 855 to 4,488 s each on 16 vCPUs (AMD EPYC).", "starts for a second search with the learned potential PET-MAD and D3(BJ), 2 runs (86 atoms): 205 to 234 s each on 8 vCPUs (AMD EPYC, Intel Xeon).", "searches for saddles and their ends with a learned potential, and not DFT, 2 runs (86 atoms): 206 to 250 s each on one shared H100.", "search for the lowest product with the learned potential PET-MAD and D3(BJ) (86 atoms): 275 s on 16 vCPUs (AMD EPYC).", "search for open lines to the bond with the learned potential PET-MAD and D3(BJ) (86 atoms): 456 s on 16 vCPUs (AMD EPYC).", "first guesses at the step's saddles with the learned potential PET-MAD and D3(BJ) (86 atoms): 136 s on 16 vCPUs (Intel Xeon).", "relaxations with a learned potential, and not DFT (86 atoms): 38 s on one shared H100.", "checks of the proposed structures with the learned potential PET-MAD and D3(BJ) (86 atoms): 17 s on 8 vCPUs (Intel Xeon).", "search for an intact product with the learned potential PET-MAD and D3(BJ) (86 atoms): 208 s on 16 vCPUs (Intel Xeon).", "single points of a molecule or a capped cluster in HSE06-D3(BJ), ωB97M-V, r²SCAN+rVV10, in a triple-zeta basis, in PySCF, 2 runs (20 to 22 atoms): 169 to 223 s each on 16 vCPUs (AMD EPYC, Intel Xeon).", "single points of a molecule or a capped cluster in HSE06-D3(BJ), ωB97M-V, r²SCAN+rVV10, in a triple-zeta basis, in PySCF (2 atoms): 13 s on 8 vCPUs (AMD EPYC)."]}